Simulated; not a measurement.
{"formula": "Mg6Rh2Pd", "space_group": "P-3m1", "property": "relaxed structure and formation energy", "method": {"name": "r²SCAN", "program": "dft", "known_error": "On alloys and other crystals with few anions or none in our tests, it missed measured formation enthalpies by 0.05 eV per atom and volumes by 1.5% on average. Its competing phases and elements may have used any of our builds. Put on one zero, their energies agreed within 0.13 meV per atom in nine of ten, but about one magnetic run in fifty ended in another state."}, "notes": ["A learned potential took the relaxation's first steps, and DFT finished it. No distortion of lower symmetry was looked for, except any that an order of spins or orbitals brings, so the crystal may be unstable against one.", "The hull is built from a list of measured and predicted phases of these elements, in the same method. Most of those were relaxed by a learned potential and then loosely by DFT, which in a few left the potential's cell as it was.", "In our tests the cohesive energies of 22 transition metals missed by 0.4 eV per atom on average, and a compound carries its elements' errors in proportion.", "The states at the Fermi level are averaged over about 0.1 eV.", "A label such as Mg1 counts that element's sites, in the structure's order.", "The formation energy is relative to hcp Mg, fcc Rh and fcc Pd (ferromagnetic in r²SCAN, unlike the real metal; the moments lower that metal by about 10 meV per Pd atom).", "Our list of phases has no other structure of this formula, so none was compared."], "values": {"formation_energy_eV_per_atom": -0.436, "energy_above_hull_meV_per_atom": 26, "cohesive_energy_eV_per_atom": 3.24, "band_gap_eV": 0.0, "states_at_fermi_level_per_eV_per_atom": 0.24, "unenhanced_sommerfeld_coefficient_mJ_per_K2_per_mol_of_atoms": 0.57, "density_g_per_cm3": 5.05, "volume_Å3_per_atom": 16.72, "magnetic_order": "none", "dimensions_of_bonding": 3, "is_polar": false, "nearest_neighbours_Å": {"Mg–Pd": 2.55, "Mg–Rh": 2.66}, "neighbours": {"Mg1": "1 Pd at 2.55 Å, 3 Rh at 2.66 Å and 6 Mg (3 at 2.86 and 3 at 3.15 Å)", "Mg2": "3 Pd at 2.73 Å, 4 Rh (1 at 2.82 and 3 at 2.89 Å) and 7 Mg (1 at 2.91, 3 at 3.06 and 3 at 3.15 Å)", "Mg3": "4 Rh (1 at 2.76 and 3 at 3.11 Å) and 7 Mg (3 at 2.83, 3 at 2.86 and 1 at 2.91 Å)", "Rh": "11 Mg at 2.66 to 3.11 Å", "Pd": "8 Mg (2 at 2.55 and 6 at 2.73 Å) [cube]"}, "shortest_distances_of_other_pairs_Å": {"Rh–Pd": 3.31}, "lowest_mixture_of_other_formulas": [{"formula": "Mg2Rh", "space_group": "I4/mmm", "share_of_atoms": 0.667, "formation_energy_eV_per_atom": -0.429, "structure_is_from": "the Materials Project"}, {"formula": "Mg2Pd", "space_group": "Fd-3m", "share_of_atoms": 0.333, "formation_energy_eV_per_atom": -0.528, "structure_is_from": "the Materials Project"}], "energy_above_that_mixture_meV_per_atom": 26}, "structure": {"cell": {"a": 4.525, "c": 8.486}, "sites": [["Mg", "2c", 0, 0, 0.2999], ["Mg", "2d", "1/3", "2/3", 0.0935], ["Mg", "2d", "1/3", "2/3", 0.4366], ["Rh", "2d", "1/3", "2/3", 0.7613], ["Pd", "1a", 0, 0, 0]], "relaxed_in": "r²SCAN", "before_relaxation": {"source": "a calculated one from the Alexandria database", "space_group": "P-3m1", "cell": {"a": 4.552, "c": 8.58}, "sites": [["Mg", "2c", 0, 0, 0.3003], ["Mg", "2d", "1/3", "2/3", 0.0937], ["Mg", "2d", "1/3", "2/3", 0.4371], ["Rh", "2d", "1/3", "2/3", 0.7601], ["Pd", "1a", 0, 0, 0]]}}, "notes_on_the_results": {"notes": ["No lower state came from starting with parallel or opposed spins."]}, "run_times": {"relaxation_and_ground_state": ["The learned potential PET-MAD, first guess at the structure, which DFT may not use (9 atoms): 14 s on 4 vCPUs (AMD EPYC).", "r²SCAN single point, 8 runs (9 atoms): from 8 s (243 k-points, light settings) to 15 s (243 k-points, spin-polarised, light settings) on 4 vCPUs (AMD EPYC), summing to 93 s.", "r²SCAN single point, 4 runs (18 atoms, 144 k-points, spin-polarised, light settings): 10 to 21 s each on 16 vCPUs (AMD EPYC), summing to 59 s.", "r²SCAN relaxation (9 atoms, 320 k-points, 4 steps): 8 s on 16 vCPUs (AMD EPYC).", "r²SCAN single point with band energies (9 atoms, 375 k-points, bands at 208 k-points): 8 s on 16 vCPUs (AMD EPYC).", "Together these used 27 vCPU-minutes."]}}